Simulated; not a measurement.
{"formula": "MgFe2SbO6", "space_group": "P1", "property": "orbital make-up of the electronic states", "method": {"name": "r²SCAN+U (U = 2.5 eV on Fe), with Löwdin's projections of the states", "program": "our DFT code", "known_error": "In our tests on eleven compounds of Cr to Ni, VASP's U, which acts on other orbitals than our DFT code's, gave the d states 1 to 9 points more of the valence edge, in one made the lowest empty state another band's, and moved the d states' centre up by up to 0.4 eV and the anion's p down by up to 0.6 in the five where those were compared, while another choice of orbitals often changes a share by 10 to 60% of itself."}, "notes": ["Our DFT code projects the states on free atoms' orbitals, made orthogonal by Löwdin's method, and our own script averages over energy, so counts and shares are approximate.", "A shell's centre is the mean energy of the middle 80% of its filled states, over all its element's atoms, and its marks are the means around their 10% and 90% points. Its count includes its share of the bonds, so a formally empty shell has one too.", "What a shell has below the lowest energy that is counted, as in the 2s bands of N, O and F, is left out, so its count can be short.", "Energies are from the valence-band top, and states are counted down to −12 eV, or −17 for Sb 5s. A shell may have gaps between its marks, so its centre is a mean and needn't be a level. Weight in a distant band can pull a mark far out, and the centre too.", "The U lowers the filled states of the shell that it acts on and raises the empty ones, so these figures depend on its size.", "The shares of the highest filled and the lowest empty state are means over any states that are degenerate with them. Those within 0.3 eV can differ, since a flatter band nearby can outweigh that state.", "The rest of the states lies in shells that aren't named, such as most elements' outer s, or in no orbital, as between the atoms. Most metals' empty p shells aren't projected on, so their neighbours' counts and shares take in part of that weight.", "These states are calculated without spin–orbit coupling, which would split Sb 5p.", "The remaining notes are on the crystal's structure and ground state.", "In our tests on oxides, the gap in r²SCAN with a U missed measured ones by 0.5 eV on average, and was about as often too wide as too narrow.", "r²SCAN+U can choose the wrong magnetic order, or give one to a crystal that really has none.", "With a U, an order of the d orbitals can distort a crystal far more than it really does."], "caution": "The crystal's structure or ground state is in some doubt; see the notes after the results.", "structure": {"cell": {"a": 5.172, "b": 5.215, "c": 5.487, "alpha": 61.87, "beta": 62.41, "gamma": 60.36}, "sites": [["Mg", "1a", 0, 0, 0], ["Fe", "1a", 0.2135, 0.2055, 0.3613], ["Fe", "1a", 0.7096, 0.7097, 0.8688], ["Sb", "1a", 0.5047, 0.5047, 0.4846], ["O", "1a", 0.1153, 0.7743, 0.6918], ["O", "1a", 0.3134, 0.6106, 0.1888], ["O", "1a", 0.4134, 0.1139, 0.6874], ["O", "1a", 0.6157, 0.8828, 0.1936], ["O", "1a", 0.7769, 0.415, 0.696], ["O", "1a", 0.8898, 0.305, 0.1978]], "relaxed_in": "r²SCAN+U (U = 2.5 eV on Fe)", "starting_structure": "a calculated one from the Alexandria database"}, "values": {"filled_shells": {"Fe 3d": {"electrons_per_atom": 5.9, "centre_eV": -5.21, "lower_mark_eV": -8.3, "upper_mark_eV": -1.1}, "Sb 5s": {"electrons_per_atom": 0.7, "centre_eV": -9.8, "lower_mark_eV": -10.2, "upper_mark_eV": -7.1}, "Sb 5p": {"electrons_per_atom": 1.0, "centre_eV": -6.49, "lower_mark_eV": -7.9, "upper_mark_eV": -4.6}, "O 2p": {"electrons_per_atom": 5.2, "centre_eV": -4.38, "lower_mark_eV": -7.3, "upper_mark_eV": -2.4}}, "shares_within_0.3_eV_of_the_valence_band_top_percent": {"Fe 3d": 87, "O 2p": 11, "Sb 5s": 1, "the rest": 2}, "shares_within_0.3_eV_of_the_conduction_band_bottom_percent": {"Fe 3d": 89, "O 2p": 7, "Sb 5s": 2, "Sb 5p": 1, "the rest": 2}, "shares_of_the_highest_filled_state_percent": {"Fe 3d": 84, "O 2p": 14, "the rest": 1}, "shares_of_the_lowest_empty_state_percent": {"Fe 3d": 85, "O 2p": 7, "Sb 5s": 5, "Sb 5p": 1, "the rest": 2}, "other_spins_edge_below_the_valence_band_top_eV": 1.08, "other_spins_edge_above_the_conduction_band_bottom_eV": 0.61, "top_and_bottom_have_opposite_spins": true}, "ground_state": {"method": "r²SCAN+U", "program": "our DFT code", "energy_above_hull_meV_per_atom": 43, "magnetic_order": "ferrimagnetic"}, "notes_on_the_results": {"notes": ["The remaining notes are on the crystal's structure and ground state.", "The crystal's structure is within 0.1 Å of space group R3.", "The crystal's relaxation began in space group R3 with 10 atoms in the primitive cell, and didn't keep that symmetry.", "The electrons with a U may settle in several states, and this is the lowest that a search found in this cell."]}, "run_times": {"this_property": ["Our DFT code, r²SCAN+U single point with density of states (10 atoms, 7×7×7 k-mesh, 2,028-point k-mesh for the density of states, spin-polarised): 2.2 min on 16 vCPUs (AMD EPYC)."]}}